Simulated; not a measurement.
{"formula": "ZrSe3", "space_group": "Cmcm", "property": "spin–orbit splittings at the band edges", "method": {"name": "r²SCAN with spin–orbit coupling", "program": "dft", "known_error": "In our tests on 11 semiconductors with no atom heavier than tellurium, r²SCAN's split-off energies were typically 5% under the measured ones (in Carrier and Wei, arXiv:cond-mat/0403409), while its gaps are usually too narrow, and its spin splittings have had only one test against measurement (Sakano et al., arXiv:1205.3005)."}, "notes": ["The bands, and so the gap, were made self-consistent with spin–orbit coupling, with no atom moved.", "The crystal has an inversion, which with time reversal keeps every level twofold, so no band's spins are split.", "Coordinates of k are in the reciprocal axes of the conventional cell."], "caution": "The crystal's structure or ground state is in some doubt; see the notes after the results.", "values": {"r²SCAN_gap_without_the_coupling_eV": 0.57, "r²SCAN_gap_with_the_coupling_eV": 0.52, "valence_top_at": "zone-boundary point k = (0, 1, 0)", "conduction_bottom_at": "near k = (0.49, 0.01, 0)", "valence_spin_splitting_meV": 0, "valence_spin_splitting_coefficient_α_eV_Å": 0, "conduction_spin_splitting_meV": 0, "conduction_spin_splitting_coefficient_α_eV_Å": 0}, "measured": ["Measured on ZrSe3 (ZrSe3 type, P21/m): optical gap 1.25 eV.", "Measured on ZrSe3 (ZrSe3 type, P21/m): optical gap 1.2 eV (optical absorption)."], "structure": {"cell": {"a": 5.436, "b": 19.131, "c": 3.763}, "sites": [["Zr", "4c", 0, 0.173, 0.25], ["Se", "4c", 0, 0.7232, 0.25], ["Se", "8g", 0.2162, 0.9121, 0.25]], "relaxed_in": "r²SCAN+rVV10", "starting_structure": "a calculated one from the Alexandria database"}, "ground_state": {"method": "r²SCAN+rVV10", "program": "dft", "energy_above_hull_meV_per_atom": 6, "magnetic_order": "none"}, "notes_on_the_results": {"notes": ["Without the coupling, neither edge is a threefold level that lies clear of the other bands, so no split-off energy is given.", "The remaining notes are on the crystal's structure and ground state.", "The crystal lies 6 meV per atom above another structure of this formula, a measured one (COD 1538873) in space group P2_1/m.", "At its size, the gap in r²SCAN+rVV10 is typically 20 to 40% too narrow, by our tests, and can be under half the real one."]}, "run_times": {"this_property": ["r²SCAN single point, 2 runs (8 atoms): 6 s (48 k-points) and 10 s (192 k-points) on 4 vCPUs (AMD EPYC).", "r²SCAN single point with band energies, 3 runs (8 atoms, 120 k-points): from 12 s (bands at 26 k-points) to 22 s (bands at 127 k-points) on 4 vCPUs (AMD EPYC), summing to 47 s.", "r²SCAN+SOC single point with band energies (8 atoms, 80 k-points, with a search for the band edges over many further k-points): 13 s on 16 vCPUs (AMD EPYC).", "Together these used 7.7 vCPU-minutes."]}}